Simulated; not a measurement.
{"formula": "BaHg2O2Cl2", "space_group": "P4/mbm", "property": "spin–orbit splittings at the band edges", "method": {"name": "r²SCAN with spin–orbit coupling", "program": "dft", "known_error": "In our tests on 11 semiconductors with no atom heavier than tellurium, r²SCAN's split-off energies were typically 5% under the measured ones (in Carrier and Wei, arXiv:cond-mat/0403409), while its gaps are usually too narrow, and its spin splittings have had only one test against measurement (Sakano et al., arXiv:1205.3005)."}, "notes": ["The bands, and so the gap, were made self-consistent with spin–orbit coupling, with no atom moved.", "The crystal has an inversion, which with time reversal keeps every level twofold, so no band's spins are split.", "The remaining notes are on the crystal's structure and ground state.", "The gap in r²SCAN is typically 20 to 30% too narrow, by our tests."], "structure": {"cell": {"a": 11.906, "c": 4.343}, "sites": [["Ba", "4g", 0.1361, 0.6361, 0], ["Hg", "8j", 0.078, 0.1727, 0.5], ["O", "8j", 0.086, 0.7714, 0.5], ["Cl", "2a", 0, 0, 0], ["Cl", "2c", 0, 0.5, 0.5], ["Cl", "4g", 0.329, 0.829, 0]], "relaxed_in": "r²SCAN", "starting_structure": "a calculated one from the Materials Project"}, "values": {"r²SCAN_gap_without_the_coupling_eV": 2.15, "r²SCAN_gap_with_the_coupling_eV": 2.09, "valence_top_at": "Γ", "conduction_bottom_at": "Γ", "valence_spin_splitting_meV": 0, "valence_spin_splitting_coefficient_α_eV_Å": 0, "conduction_spin_splitting_meV": 0, "conduction_spin_splitting_coefficient_α_eV_Å": 0}, "ground_state": {"method": "r²SCAN", "program": "dft", "energy_above_hull_meV_per_atom": 0, "magnetic_order": "none"}, "notes_on_the_results": {"notes": ["Without the coupling, neither edge is a threefold level that lies clear of the other bands, so no split-off energy is given."]}, "run_times": {"this_property": ["r²SCAN+SOC single point with band energies (28 atoms, 16 k-points, with a search for the band edges over many further k-points): 33 s on 16 vCPUs (AMD EPYC)."]}}